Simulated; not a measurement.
{"formula": "TiNi3Zn2", "space_group": "P-3m1", "property": "plasma frequency and Fermi velocity", "method": {"name": "r²SCAN", "program": "The DFT code and BoltzTraP2 26.3.1", "known_error": "In our tests on 28 metals, its plasma frequencies missed the measured ones by 13% in the median and were mostly too high, most of all in the magnets Fe and FeSn, at 1.7 and 2.6 times the measured."}, "notes": ["BoltzTraP2 interpolated the bands from 1103 irreducible k-points. The sums over the Fermi surface are at 300 K, without spin–orbit coupling. The plasma frequency is Drude's, unscreened. All electrons are taken to have one mean free path λ, which isn't calculated. Correlations that make electrons heavier are left out.", "These are the figures of the magnetic order that is given, and can change much with that order."], "caution": "The crystal's structure or ground state is in some doubt; see the notes after the results.", "structure": {"cell": {"a": 4.091, "c": 9.986}, "sites": [["Ti", "2d", "1/3", "2/3", 0.1694], ["Ni", "2c", 0, 0, 0.254], ["Ni", "2d", "1/3", "2/3", 0.4165], ["Ni", "2d", "1/3", "2/3", 0.916], ["Zn", "1a", 0, 0, 0], ["Zn", "1b", 0, 0, 0.5], ["Zn", "2d", "1/3", "2/3", 0.6654]], "relaxed_in": "r²SCAN", "starting_structure": "a calculated one from the Alexandria database"}, "values": {"plasma_frequency_eV": 3.26, "rms_fermi_velocity_1e5_m_per_s": 3.11, "resistivity_times_mean_free_path_1e-16_ohm_m2": 15.2, "lowest_plasma_frequency_eV": 2.44, "highest_plasma_frequency_eV": 3.6, "resistivity_times_mean_free_path_along_best_axis_1e-16_ohm_m2": 12.5, "resistivity_times_mean_free_path_along_worst_axis_1e-16_ohm_m2": 26.7, "spin_polarisation_of_current_percent": -8}, "ground_state": {"method": "r²SCAN", "program": "dft", "energy_above_hull_meV_per_atom": 16, "magnetic_order": "ferrimagnetic", "kind_of_order_is_decided_in_this_method": false}, "notes_on_the_results": {"notes": ["The plasma frequency is 3.60 eV in the ab plane and 2.44 along c, with a root mean square of 3.26.", "The resistivity times λ is 12.5 × 10⁻¹⁶ Ω m² in the ab plane and 26.7 along c, with a harmonic mean of 15.2.", "The mean plasma frequency is 2.21 eV for the majority spin and 2.39 eV for the minority spin, which add in squares. In these sums the two spins have 0.23 and 0.27 states per eV and atom, with root-mean-square velocities of 3.12 and 3.11 × 10⁵ m/s. With one relaxation time, the current's spin polarisation is 8%, in favour of the minority spin.", "The remaining notes are on the crystal's structure and ground state.", "DFT often gives a metal weak moments that the real one lacks, so this one's may not be real."]}, "run_times": {"this_property": ["r²SCAN single point with band energies, 9 runs (12 atoms, 576 k-points, spin-polarised): from 17 s (bands at 69 k-points) to 46 s (bands at 320 k-points) on 16 vCPUs (AMD EPYC), summing to 4.6 min.", "BoltzTraP2, band interpolation and Boltzmann transport, 4 runs (12 atoms): from 5 s (13 bands, 183 irreducible k-points) to 12 s (14 bands, 1,103 irreducible k-points) on 4 vCPUs (AMD EPYC), summing to 29 s.", "Together these used 76 vCPU-minutes."]}}